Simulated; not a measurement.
{"property": "XPS core-level shifts at a defect", "host": "silicon", "formula": "Si", "space_group": "Fd-3m", "defect": "S on a site of Si next to Sb on a site of Si", "symbol": "S_Si–Sb_Si(+1)", "charge": 1, "series": ["Core-level shifts of S in silicon", "Core-level shifts of Sb in silicon", "Core-level shifts of the host's atoms around a guest on a site of Si next to Sb on a site of Si in silicon"], "method": "Every value is calculated by DFT, and not measured, in the plane-wave PAW program VASP 6.6.1. The cell has 216 sites, on a lattice from r²SCAN in our DFT code, with one mean-value k-point, a cutoff of 320 eV and the PAW files S_GW, Sb_d_GW and Si_GW. The start is the lowest state of this charge in an earlier search of many sites, shapes and spins, in r²SCAN and HSE06. Its relaxation is in the meta-GGA r²SCAN, as a closed shell. That state's bonds, charges and core levels are used to choose at most three atoms, within 5.5 Å of the defect. On that structure, r²SCAN, the screened hybrid HSE06 and the GGA PBEsol give each one's binding energy as the difference of two total energies (ΔSCF), without and with a whole core hole. Its electron leaves the cell, the valence electrons relax, and the atoms and the other core electrons are held. The hole has no spin, and there is no spin–orbit coupling. Such an energy holds a constant of the PAW file, so only its shift is given, from a reference in the same supercell. Our own code aligns each cell with the perfect one by its far atoms' core levels, and takes out the potential of a charged defect's images, as Kumagai and Oba's point charges (Phys. Rev. B 89, 195205) in the crystal's calculated static permittivity. The warm-ups start from neutral atoms' density, which in a charged cell draws a harmless warning from VASP's mixer (BRMIX).", "definitions": "A positive shift is to a higher binding energy. It's that between two peaks of one sample, with one Fermi level, in the limit of few defects. A defect that moves the Fermi level also moves all the peaks together, which isn't counted. A charged defect's own potential is counted, with no screening by free carriers or by a nearby defect of the other sign. The initial-state part is from the Kohn–Sham core level in the ground state, and the screening part is the rest, which is negative where the electrons screen the hole better than at the reference. The final state is the one that an SCF with a closed shell reached, and there are no satellites, widths or intensities. Few atoms lie beside a dilute defect, so a shift doesn't show that its peak could be seen. A small v is a vacancy.", "lab_check": "This method missed its lab check, whose mark was a mean miss of 25%. On 36 shifts of a host's atom with one or two known bonds changed, r²SCAN's mean miss was 0.63 eV, or 56% of the measured shifts' mean size (59% in HSE06 and 52% in PBEsol). Of the 34 that were measured at 0.3 eV or more, it gave 33 the right sign and 1 almost no shift, but it gave the smaller shift of Si–H in silicon the wrong sign. All are lines of O, C, Si, Ge or As, so no metal's line was checked, and none was measured at a lone defect in a bulk crystal. They are of the same bond at a surface, at an interface or in a film, where its strain, screening and charge differ. Our shift was too large in 13 of the 14 where our defect was charged (mostly O–H), and too small in 15 of the 22 where it was neutral. On 6 shifts between two forms of a guest, mostly in heavily doped or implanted samples, r²SCAN's mean miss was 2.55 eV (89%), with every sign right. Most of that miss is from two shifts in SiO₂ between forms of opposite charge, which it made about 2.5 times too large.", "known_error": "In our tests in r²SCAN, a cell about twice as large moved 35 shifts at 16 charged defects by a mean 0.02 eV (1.5% of their mean size) and at most 0.08, and 12 shifts at 6 neutral ones by a mean 0.04 eV (6%) and at most 0.15, at a deep defect in silicon. A cutoff of 600 eV with harder PAW files for the light elements moved 20 shifts by a mean 0.01 eV (0.7%). Like atoms' core levels in the perfect cells differ by up to 0.04 eV, and mostly by under 0.01, so a shift of under 0.1 eV means little. Searching 61 defects again, with three times the random moves, found a lower state at 7 of their 183 stable charges (4%).", "notes": ["With one k-point, atoms that should be alike beside a deep defect in silicon can differ in their places and shifts, and the most shifted of them is the one given. ", "In our tests on a few gas molecules, the frozen core of this PAW file for S made S 2p shifts about 6% larger than all-electron ΔSCF's in PySCF.", "In our tests on a few gas molecules, the frozen core of this PAW file for Si made Si 2p shifts about 10% larger than all-electron ΔSCF's in PySCF with bonds to F or Cl, and about 20% with bonds to O."], "lines": [{"line": "S 2p", "atom": "S1", "which": "the defect's own S", "neighbours_in_r²SCAN": "3 Si at 2.29 Å", "against": "the line of S_Si(0) in the same crystal", "note": "With the hole in the reference the far atoms feel only part of the charge that they do of a hole in the perfect crystal (66% in r²SCAN, 72% in HSE06 and 73% in PBEsol). So some charge may have fallen towards that hole, or another final state may lie close by, and this shift is less sure.", "shift_eV": {"r²SCAN": 0.14, "HSE06": 0.19, "PBEsol": 0.12}, "agreement_between_methods": "The three methods agree on the sign. They span 0.07 eV, or 47% of their mean size.", "parts_in_r²SCAN_eV": {"initial_state": -0.15, "screening": 0.29}, "alignment_and_images_included_in_r²SCAN_eV": 0.21, "reference_sites_in_r²SCAN": [{"neighbours": "4 Si at 2.39 to 2.49 Å"}]}, {"line": "Sb 3d", "atom": "Sb2", "which": "the defect's own Sb", "neighbours_in_r²SCAN": "3 Si at 2.55 Å and 1 S at 3.23 Å", "against": "the line of Sb_Si(+1) in the same crystal", "shift_eV": {"r²SCAN": -0.96, "HSE06": -0.97, "PBEsol": -0.85}, "agreement_between_methods": "The three methods agree on the sign. They span 0.12 eV, or 13% of their mean size.", "parts_in_r²SCAN_eV": {"initial_state": -0.98, "screening": 0.02}, "alignment_and_images_included_in_r²SCAN_eV": -0.01, "reference_sites_in_r²SCAN": [{"neighbours": "4 Si at 2.56 Å"}]}, {"line": "Si 2p", "atom": "Si3", "which": "the Si whose bonds the defect changes most, or one of several such, which is on or near a site of its own, 2.3 Å from the nearest part of the defect", "neighbours_in_r²SCAN": "1 S at 2.29 Å and 3 Si at 2.34 to 2.37 Å", "against": "the line of Si in the perfect crystal", "shift_eV": {"r²SCAN": 1.14, "HSE06": 1.21, "PBEsol": 1.02}, "agreement_between_methods": "The three methods agree on the sign. They span 0.19 eV, or 17% of their mean size.", "parts_in_r²SCAN_eV": {"initial_state": 1.16, "screening": -0.02}, "alignment_and_images_included_in_r²SCAN_eV": 0.23, "reference_sites_in_r²SCAN": [{"neighbours": "4 Si at 2.36 Å"}]}], "structure_in_r²SCAN": {"shape": "One S lies between the sites, with 3 Si at 2.29 Å. One Sb lies on a 4-fold site of Si, with 3 Si at 2.55 Å and 1 S at 3.23 Å. A 4-fold site of Si is empty, 1.02 Å from the S and 2.21 Å from the Sb. Those two atoms are 3.23 Å apart.", "largest_force_eV_per_Å": 0.03, "triplet_above_the_closed_shell_at_this_structure_and_k_point_eV": 0.98, "nearest_and_most_shifted_atoms": {"columns": "atom, x, y and z (Å from the defect's middle), and initial-state shift (eV; S 2p, Sb 3d and Si 2p) from its own site in the perfect crystal, or for one of the defect's own atoms from its reference", "rows": ["S1 -0.815 0.821 0.815 -0.15", "Sb2 1.045 -1.052 -1.045 -0.98", "Si3 -1.687 1.692 -1.112 +1.16", "Si4 1.113 1.692 1.687 +1.16", "Si5 -1.686 -1.110 1.686 +1.15", "Si6 2.599 -2.599 0.249 +0.31", "Si7 -0.249 -2.599 -2.599 +0.31", "Si8 2.595 0.251 -2.595 +0.31", "Si9 -0.256 3.029 3.029 +0.25", "Si10 -3.029 3.030 0.256 +0.25", "Si11 -3.030 0.255 3.030 +0.25", "Si12 -1.605 4.343 1.605 +0.25", "Si13 -1.606 1.605 4.343 +0.25", "Si14 -4.343 1.605 1.606 +0.25", "Si15 -0.192 -2.464 2.925 +0.44", "Si16 -2.925 -2.465 0.192 +0.44", "Si17 -2.924 0.195 -2.467 +0.44", "Si18 2.468 0.195 2.925 +0.44", "Si19 -0.193 2.930 -2.468 +0.43"]}, "references": {"S_Si(0)": "One S lies on a 4-fold site of Si, with 4 Si at 2.39 to 2.49 Å.", "Sb_Si(+1)": "One Sb lies on a 4-fold site of Si, with 4 Si at 2.56 Å."}, "primitive_cell_Å": ["0.0000 2.7221 -2.7221", "-2.7221 -2.7221 0.0000", "0.0000 2.7221 2.7221"], "supercell_matrix": [[-3, -6, -3], [-3, 0, 3], [-3, 0, -3]], "nearest_image_Å": 16.3}, "run_times": ["r²SCAN relaxation in VASP, with core levels and a triplet's single point, 3 runs (216 atoms): 613 to 1,178 s each on 16 vCPUs (AMD EPYC, Intel Xeon).", "r²SCAN relaxation of the perfect cell in VASP, with core levels and Bader charges (216 atoms): 466 s on 16 vCPUs (AMD EPYC).", "r²SCAN single point in VASP, and its Bader charges in critic2 (216 atoms): 447 s on 16 vCPUs (Intel Xeon).", "r²SCAN single points without a core hole and with each, in VASP, from a semilocal warm-up, 4 runs (216 atoms): 488 to 1,409 s each on 16 vCPUs (AMD EPYC, Intel Xeon).", "HSE06 single point without a core hole, in VASP, from a semilocal warm-up, 4 runs (216 atoms): 1,220 to 2,285 s each on 16 vCPUs (AMD EPYC, Intel Xeon).", "HSE06 single point with a core hole, in VASP, from a semilocal warm-up, 6 runs (216 atoms): 796 to 2,431 s each on 16 vCPUs (AMD EPYC, Intel Xeon).", "PBEsol single points without a core hole and with each, in VASP, from a semilocal warm-up, 4 runs (216 atoms): 215 to 871 s each on 16 vCPUs (AMD EPYC, Intel Xeon).", "PBEsol single point without a core hole, in VASP, from a semilocal warm-up (216 atoms): 156 s on 16 vCPUs (AMD EPYC)."]}